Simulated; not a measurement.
{"formula": "KVF3", "space_group": "Pm-3m", "property": "refractive index and optical absorption", "method": {"name": "r²SCAN+U by independent particles, moved to HSE06's gap, without excitons, local fields, phonons or spin–orbit coupling", "program": "dft", "known_error": "We have no test on magnets, and in our tests on 54 other crystals with direct gaps over 1.2 eV, it missed the refractive index measured below the gap by 3% on average."}, "notes": ["In a magnet one shift for all transitions is crude, and those within an ion's own shell, which colour many such crystals, are missing.", "The onsets share the error of HSE06's gap. In our tests on 44 magnetic insulators of 3d metals, HSE06 missed the measured gap, mostly an edge of absorption, by 0.7 eV on average, and was usually too wide.", "The remaining notes are on the crystal's structure and ground state.", "In our tests on five chlorides and bromides, the gap in r²SCAN with a U was up to 1.5 eV too narrow. We have tested no fluoride, whose gap may be several eV too narrow.", "r²SCAN+U can choose the wrong magnetic order, or give one to a crystal that really has none."], "structure": {"cell": {"a": 4.138}, "sites": [["K", "1a", 0, 0, 0], ["V", "1b", 0.5, 0.5, 0.5], ["F", "3c", 0, 0.5, 0.5]], "relaxed_in": "r²SCAN+U (U = 1 eV on V)", "starting_structure": "a measured one from the Crystallography Open Database"}, "values": {"refractive_index_at_long_wavelengths": 1.5, "electronic_permittivity": 2.26, "refractive_index_at_589_nm": 1.52, "abbe_number": 66, "onset_of_direct_absorption_at_1_per_μm_eV": 5.77, "onset_above_band_gap_eV": 2.08, "onset_of_direct_absorption_at_10_per_μm_eV": 5.83, "direct_absorption_at_589_nm_per_μm": 0, "efficiency_of_an_ideal_solar_cell_0.5_μm_thick_by_direct_absorption_percent": 0.0}, "ground_state": {"method": "r²SCAN+U", "program": "dft", "energy_above_hull_meV_per_atom": 0, "magnetic_order": "antiferromagnetic"}, "notes_on_the_results": {"notes": ["Every transition is moved up by 0.90 eV, which makes the least direct gap 3.86 eV, as in HSE06. The band gap in HSE06 is 3.69 eV, and without phonons nothing is absorbed between the two.", "The transition across r²SCAN+U's least direct gap is forbidden or nearly so: its Kane energy 2|p|²/m is under 0.01 eV. No transition at that point up to 3.0 eV higher has a mean Kane energy of 1 eV.", "Direct absorption that is under 1 per μm, but can still matter in a thick piece, begins at the least direct gap of 3.86 eV.", "Up to 11 eV, the mean ε₂, smoothed, has peaks of 1.8 at 5.9 eV, 0.22 at 7.8 eV, 0.90 at 9.3 eV and 1.8 at 10.5 eV."]}, "run_times": {"this_property": ["HSE06 single point (10 atoms, 4×4×4 k-mesh, spin-polarised): 15 s on 16 vCPUs (Intel Xeon).", "r²SCAN+U single point with independent-particle optics, 2 runs (10 atoms, 7×7×7 k-mesh, spin-polarised): 19 s (1 k-point for the optics, 27 empty bands) and 2.5 min (41 empty bands) on 4 vCPUs (AMD EPYC).", "Together these used 15 vCPU-minutes."]}}